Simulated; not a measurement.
{"formula": "CsBr", "space_group": "Pm-3m", "property": "the elastic constants, and the bulk, shear and Young's moduli", "method": {"name": "small strains, starting from the crystal as relaxed in RPBE", "program": "our DFT code", "run_in": "RPBE", "as_run": ["Our DFT code strained the relaxed crystal, in RPBE."], "in_general": "The cell is strained slightly along each independent direction, its atoms are relaxed, and the elastic constants are read from the stresses, in the ground state's own method and magnetic order. The moduli are Hill's means for a dense polycrystal at 0 K. They say how a perfect crystal gives at first, and nothing of when it yields or breaks. Our DFT code, VASP or ABINIT gives the forces and stresses, and our own scripts fit the constants to them. Outside our DFT code they also relax the atoms, and they correct VASP's stress for its cutoff."}, "notes": ["Our DFT code strained the relaxed crystal, in RPBE."], "caution": "Some of these results are doubtful; see the notes after them.", "values": {"bulk_modulus_in_GPa": 8, "shear_modulus_in_GPa": 4, "Young's_modulus_in_GPa": 9}, "structure": {"cell": {"a": 4.578}, "sites": [["Cs", "1a", 0, 0, 0], ["Br", "1b", 0.5, 0.5, 0.5]], "relaxed_in": "RPBE", "starting_structure": "a measured one from the Crystallography Open Database"}, "notes_on_the_results": {"notes": ["Elastic constants in GPa (atoms relaxed under strains of about 1%): C₁₁ = 21.8, C₁₂ = 1.7, C₄₄ = 1.4.", "A polycrystal, by Hill's mean: bulk modulus 8.4 GPa, shear modulus 3.5 GPa, Young's modulus 9.3 GPa, Poisson's ratio 0.32. The crystal is so anisotropic that the mean is only a rough guide, since Reuss's and Voigt's bounds put the shear modulus between 2.2 and 4.9 GPa."]}, "run_times": {"this_calculation": ["Our DFT code, RPBE relaxation in a fixed cell for the elastic constants, 2 runs (2 atoms, 256 k-points, 1 step): 2 s each on 4 vCPUs (Intel Xeon)."]}}